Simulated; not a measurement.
{"formula": "BiMg2GaO6", "space_group": "R3", "property": "elastic stiffness", "method": {"name": "r²SCAN, from the stresses under strains of about 1% with the atoms relaxed, at 0 K", "program": "dft", "known_error": "In our tests of r²SCAN on semiconductors and insulators without moments, the bulk modulus was typically 6% from the measured one (167 crystals), and the shear modulus 4%, mostly too high (57)."}, "notes": ["The constants are the independent ones, in Voigt's notation, with x along a and y in the plane of a and b.", "The first three moduli are a polycrystal's, as Hill's means of Reuss's and Voigt's bounds, and they give the sound speeds and the Debye temperature. The hydrostatic bulk modulus is a single crystal's, in the limit of zero pressure. The minimum conductivity is Cahill's estimate of what vibrations alone would carry in the same solid fully disordered, at high temperature, and isn't the crystal's.", "An elastically stable crystal can still have unstable vibrations.", "The values leave out spin–orbit coupling.", "The remaining notes are on the crystal's structure and ground state.", "The gap in r²SCAN is typically 20 to 30% too narrow, by our tests."], "structure": {"cell": {"a": 5.212, "c": 13.942}, "sites": [["Bi", "3a", 0, 0, 0], ["Mg", "3a", 0, 0, 0.2085], ["Mg", "3a", 0, 0, 0.7103], ["Ga", "3a", 0, 0, 0.4981], ["O", "9b", 0.0134, 0.6989, 0.1052], ["O", "9b", 0.0416, 0.3741, 0.2682]], "relaxed_in": "r²SCAN", "starting_structure": "a calculated one from the Alexandria database"}, "values": {"bulk_modulus_GPa": 164, "shear_modulus_GPa": 85.8, "young_modulus_GPa": 219, "poisson_ratio": 0.28, "elastically_stable": true, "elastic_constants_GPa": {"C11": 293, "C12": 118, "C13": 96.2, "C33": 270, "C44": 83.0, "C14": 7.8, "C15": -13.7}, "density_g_per_cm3": 6.43, "hydrostatic_bulk_modulus_GPa": 163, "bulk_modulus_bounds_GPa": [163, 164], "shear_modulus_bounds_GPa": [84.5, 87.2], "universal_anisotropy_index": 0.16, "bulk_over_shear_modulus": 1.91, "young_moduli_along_x_y_z_GPa": [227, 227, 225], "linear_compressibilities_along_x_y_z_per_TPa": [1.88, 1.88, 2.36], "longitudinal_sound_speed_km_per_s": 6.58, "transverse_sound_speed_km_per_s": 3.65, "mean_sound_speed_km_per_s": 4.07, "debye_temperature_K": 546, "minimum_lattice_thermal_conductivity_W_per_m_K": 1.6}, "ground_state": {"method": "r²SCAN", "program": "dft", "energy_above_hull_meV_per_atom": 36, "magnetic_order": "none"}, "run_times": {"this_property": ["r²SCAN relaxation in a fixed cell for the elastic constants, 4 runs (10 atoms, 196 k-points, 4 steps): 16 to 19 s each on 16 vCPUs (AMD EPYC), summing to 67 s."]}}